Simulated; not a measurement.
{"formula": "AgBi2F8", "space_group": "C2/m", "property": "band gap and magnetic moments under pressure", "method": {"name": "r²SCAN, from cells of slightly less and more volume with the shape and atoms relaxed, at 0 K", "program": "dft", "known_error": "In our tests of r²SCAN on nine mostly stiff crystals without moments, the gap's dE/d ln V was on average 1.0 eV from the measured one and its dE/dP 7 meV per GPa, though a soft crystal's error per GPa can be many times that, and those tests say nothing of a magnet's slopes."}, "notes": ["The slopes leave out spin–orbit coupling, which can change them.", "The remaining notes are on the crystal's structure and ground state.", "r²SCAN can choose the wrong magnetic order, or give one to a crystal that really has none."], "caution": "Some of these results are doubtful; see the notes after them.", "values": {"gap_slope_with_pressure_meV_per_GPa": null, "gap_slope_with_log_volume_eV": null, "least_direct_gap_slope_with_log_volume_eV": null, "log_moment_slope_with_log_volume": null, "hydrostatic_bulk_modulus_GPa": null}, "structure": {"cell": {"a": 14.717, "b": 3.631, "c": 5.823, "beta": 108.34}, "sites": [["Ag", "2a", 0, 0, 0], ["Bi", "4i", 0.3238, 0, 0.3122], ["F", "4i", 0.0943, 0, 0.4738], ["F", "4i", 0.1776, 0, 0.9681], ["F", "4i", 0.2857, 0, 0.6688], ["F", "4i", 0.4677, 0, 0.1726]], "relaxed_in": "r²SCAN", "starting_structure": "a calculated one from the Alexandria database"}, "ground_state": {"method": "r²SCAN", "program": "dft", "energy_above_hull_meV_per_atom": 49, "band_gap_eV": 0.5, "band_gap_with_spin_orbit_eV": 0.48, "magnetic_order": "antiferromagnetic"}, "notes_on_the_results": {"notes": ["Under pressure the cell has a strain that costs next to nothing, so no slope is given.", "Its elastic constants didn't settle whether the structure is mechanically stable, and these results are for it with its symmetry kept.", "The remaining notes are on the crystal's structure and ground state.", "Without a U, the gap in r²SCAN of a compound with moments on an open d shell can be several times too narrow."]}, "run_times": {"this_property": ["r²SCAN relaxation in a fixed cell, 7 runs (22 atoms, 144 k-points, spin-polarised): from 35 s (1 step) to 2.5 min (7 steps) on 16 vCPUs (AMD EPYC), summing to 12 min."]}}